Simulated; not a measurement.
{"formula": "Bi2CuO3(SO4)", "space_group": "C2/c", "property": "magnetic ground state among collinear orders", "method": {"name": "r²SCAN+U (U = 3 eV on Cu)", "program": "dft", "known_error": "It can choose the wrong order, or give one to a crystal that really has none, and on three antiferromagnets of divalent Cu in our tests, r²SCAN with a U made the strongest coupling 1.3 to 1.9 times the measured one. Its competing phases and elements may have used any of our builds. Put on one zero, their energies agreed within 0.13 meV per atom in nine of ten, but about one magnetic run in fifty ended in another state."}, "notes": ["The moments are spins alone, and a site's is that within a sphere whose radius is about 0.4 of its atom's shortest bond.", "A label such as O1 counts that element's sites, in the structure's order.", "The values with spin–orbit coupling rest on a further run, with no atom moved and the spins started along c. All the others leave it out.", "In our tests on ten oxides and oxychlorides of divalent Cu, the gap in r²SCAN with a U missed measured ones by 0.4 eV on average, and was from 1.0 too narrow to 0.4 too wide.", "Where Cu is beyond divalent, the gap and the moments can be false: r²SCAN with a U gave both to LaCuO₃, whose films are paramagnetic metals (Wang et al., arXiv:2504.07369, 2025)."], "caution": "Some of these results are doubtful; see the notes after them.", "structure": {"cell": {"a": 20.121, "b": 5.395, "c": 14.227, "beta": 128.79}, "sites": [["Bi", "8f", 0.0861, 0.0432, 0.2393], ["Bi", "8f", 0.2288, 0.0011, 0.0697], ["Cu", "8f", 0.0838, 0.458, 0.8555], ["S", "8f", 0.1367, 0.4468, 0.6072], ["O", "4e", 0, 0.2865, 0.25], ["O", "4e", 0, 0.801, 0.25], ["O", "8f", 0.0958, 0.2082, 0.547], ["O", "8f", 0.0993, 0.3479, 0.0188], ["O", "8f", 0.1246, 0.4984, 0.6988], ["O", "8f", 0.1674, 0.2778, 0.4087], ["O", "8f", 0.1708, 0.2092, 0.898], ["O", "8f", 0.2299, 0.4289, 0.6697]], "relaxed_in": "r²SCAN+U (U = 3 eV on Cu)", "starting_structure": "a calculated one from the Open Quantum Materials Database"}, "values": {"magnetic_order": "antiferromagnetic", "kind_of_order_is_decided_in_this_method": true, "net_moment_μB_per_formula_unit": 0.0, "site_moments_μB": {"Cu": [0.69, -0.69], "O1": [0.12, -0.12], "O2": [0.12, -0.12], "O6": [0.06, -0.06], "O7": [0.06, -0.06]}, "with_spin_orbit": {"sizes_of_spin_moments_μB": {"Cu": 0.69}}, "without_it_on_the_same_k_points": {"sizes_of_spin_moments_μB": {"Cu": 0.69}}, "list_of_orders": [{"order": "the ground state's order (spins opposed in none of the Cu–Cu pairs at 2.78 Å, all at 5.40 Å, none at 5.67 Å and half at 6.76 Å)", "energy_meV_per_magnetic_atom": -16.9}, {"order": "spins opposed in none of the Cu–Cu pairs at 2.78 Å, all at 5.40 Å, all at 5.67 Å and half at 6.76 Å", "energy_meV_per_magnetic_atom": -16.4}, {"order": "spins opposed in all of the Cu–Cu pairs at 2.78 Å, all at 5.40 Å, none at 5.67 Å and half at 6.76 Å", "energy_meV_per_magnetic_atom": -11.0}, {"order": "spins opposed in all of the Cu–Cu pairs at 2.78 Å, all at 5.40 Å, all at 5.67 Å and half at 6.76 Å", "energy_meV_per_magnetic_atom": -10.9}, {"order": "parallel spins", "energy_meV_per_magnetic_atom": 0}]}, "ground_state": {"method": "r²SCAN+U", "program": "dft", "energy_above_hull_meV_per_atom": 0}, "notes_on_the_results": {"notes": ["By their coarse meshes of k-points, the list's energies can be several meV off.", "Spins are parallel out to 2.78 Å, and opposed in all of the Cu–Cu pairs at 5.40 Å and in none at 5.68 Å. The spins form (1 1 −1) layers 2.1 to 2.9 Å apart, two up and two down.", "This is the lowest state found from 14 collinear starts. The list's distances and energies, per Cu, are from rougher runs with fewer k-points, on the structure relaxed from parallel spins. With the two compared states relaxed and with the full k-points, this state lies 17.0 meV per Cu below parallel spins. The list leaves out further states, from −0.1 up.", "The electrons with a U may settle in several states, and this is the lowest that a search found in this cell."]}}